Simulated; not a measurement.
{"formula": "Pd4Ag3Sn", "space_group": "I4/mmm", "property": "electric field gradients and quadrupole couplings", "method": {"name": "r²SCAN", "program": "our DFT code", "known_error": "In our tests on 74 crystals, 83 quadrupole couplings of various elements lay typically 10% from the measured ones, and within 25% four times in five, though small ones can be far off."}, "notes": ["The gradients are for atoms at rest. Vzz is the tensor's principal value of largest size. A coupling is the size of eQVzz/h, for the isotope's tabulated quadrupole moment Q (Stone, IAEA, INDC(NDS)-0833, 2021). A site's number counts its element's sites in the structure's order.", "Spin–orbit coupling is left out, which can move the gradients at and beside Sn. In our tests it moved some heavy elements' by next to nothing, and Bi's in Bi₂Se₃ by over half.", "The gradient at Pd is what is left of large parts that cancel. In our repeats of gradients over 0.3 × 10²¹ V/m² that passed our other checks, our DFT code's and VASP's sizes differed by over a quarter at 3 of 36 sites of Pd and 12 of 55 of Pt."], "caution": "Some of these results are doubtful; see the notes after them.", "structure": {"cell": {"a": 4.635, "c": 12.19}, "sites": [["Pd", "8g", 0, 0.5, 0.1221], ["Ag", "2a", 0, 0, 0], ["Ag", "4e", 0, 0, 0.2474], ["Sn", "2b", 0, 0, 0.5]], "relaxed_in": "r²SCAN", "starting_structure": "a calculated one from the Alexandria database"}, "values": {"sites": {"Pd": {"Vzz_1e21_V_per_m2": 4.17, "asymmetry": 0.48, "Vzz_axis": "at right angles to c", "isotope": "105Pd", "quadrupole_coupling_size_MHz": 66.5, "highest_NQR_line_MHz": 19.2}, "Ag1": {"Vzz_1e21_V_per_m2": -0.72, "asymmetry": 0.0}, "Ag2": {"Vzz_1e21_V_per_m2": 1.15, "asymmetry": 0.0}, "Sn": {"Vzz_1e21_V_per_m2": 2.91, "asymmetry": 0.0}}}, "ground_state": {"method": "r²SCAN", "program": "our DFT code", "energy_above_hull_meV_per_atom": 34, "magnetic_order": "none"}, "notes_on_the_results": {"notes": ["By Löwdin's projections, Pd's d orbitals hold 9.48 electrons, and dxy + dx²−y² − (dxz + dyz)/2 − dz² is +0.07, with z along the axis of Vzz. These counts move charge from anions to cations, so they compare only between sites with like neighbours, and to about 0.03 electron. A positive imbalance makes Vzz more positive, but uneven p orbitals, which aren't counted, often outweigh it.", "At Ag1, Ag2 and Sn, a coarser mesh of k-points may change the gradient by up to a quarter, or by 0.04 × 10²¹ V/m² where it is small."]}, "run_times": {"this_property": ["Our DFT code, r²SCAN single point with electric field gradients (8 atoms, 3,087 k-points): 14 s on 16 vCPUs (AMD EPYC).", "Our DFT code, r²SCAN single point with electric field gradients (8 atoms, 1,600 k-points): 25 s on 4 vCPUs (AMD EPYC).", "Our DFT code, r²SCAN single point (8 atoms, 800 k-points): 28 s on 4 vCPUs (AMD EPYC).", "Together these used 7.3 vCPU-minutes."]}}